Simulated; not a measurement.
{"formula": "Bi5Sn2O12", "space_group": "C2/m", "property": "Bader charges", "method": {"name": "r²SCAN, with Bader's analysis of the density", "program": "our DFT code", "known_error": "In our tests on over 100 crystals, our DFT code's and VASP's mean charges of an element differed by 0.01 e in the median, and by about 0.3 e at most, in perchlorates, where our DFT code's match a calculation with all the electrons."}, "notes": ["Sites are numbered by element in the order of the structure's list, and are given only where an element's atoms differ by 0.05 e or more.", "A Bader charge is not an oxidation state: in a salt it's usually smaller, and in an alloy it also counts how the atoms share the space.", "Our own script averages the atoms' charges, and gives any maximum of the density on a bond between two like atoms of a non-metal or metalloid to those atoms.", "Electrons between the atoms, as in an electride, count as an atom's unless the density has a maximum there.", "The values leave out spin–orbit coupling.", "The remaining notes are on the crystal's structure and ground state.", "Without a U, r²SCAN can turn an insulating oxide or halide with moments into a metal.", "r²SCAN can give a metal moments that are too large, or that the real one lacks, and can choose the wrong order."], "caution": "The crystal's structure or ground state is in some doubt; see the notes after the results.", "values": {"mean_charges_e": {"Bi": 2.0, "Sn": 2.53, "O": -1.26}, "charges_of_unlike_sites_e": {"Bi1": 2.21, "Bi2": 1.91, "Bi3": 2.0, "O1": -1.29, "O2": -1.29, "O3": -1.21, "O4": -1.27}, "mean_basin_volumes_Å3": {"Bi": 18.2, "Sn": 10.0, "O": 14.5}}, "structure": {"cell": {"a": 13.061, "b": 6.292, "c": 7.352, "beta": 109.1}, "sites": [["Bi", "2a", 0, 0, 0], ["Bi", "4i", 0.2872, 0, 0.1546], ["Bi", "4i", 0.3174, 0, 0.6756], ["Sn", "4h", 0, 0.2459, 0.5], ["O", "4i", -0.0022, 0, 0.3144], ["O", "4i", 0.4968, 0, 0.6872], ["O", "8j", 0.1408, 0.2268, 0.0944], ["O", "8j", 0.1655, 0.2769, 0.5943]], "relaxed_in": "r²SCAN", "starting_structure": "a calculated one from the Alexandria database"}, "ground_state": {"method": "r²SCAN", "program": "our DFT code", "energy_above_hull_meV_per_atom": 74, "magnetic_order": "ferromagnetic", "kind_of_order_is_decided_in_this_method": false}, "notes_on_the_results": {"notes": ["The remaining notes are on the crystal's structure and ground state.", "The magnetic order is undecided, since no order with opposed spins was tried."]}, "run_times": {"this_property": ["Our DFT code, r²SCAN single point with Bader charges (19 atoms, 300 k-points, spin-polarised): 51 s on 16 vCPUs (AMD EPYC)."]}}